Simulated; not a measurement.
{"formula": "CeY3S6", "space_group": "P2_1/m", "property": "surface energy and band edges", "of": {"face": "(1 0 0)", "termination": "Ce, with S at 0.35 Å beneath it as cut"}, "method": {"name": "r²SCAN on a slab", "program": "dft", "known_error": "Magnets with a gap are untested, and on ten faces of other crystals ionisation energies were on average 0.8 eV too low in r²SCAN and 0.4 eV off in HSE06, and up to 1.7 and 1.1 too low."}, "notes": ["The slab was started in the crystal's magnetic order, and no other was tried at the face.", "Its f electrons can settle in other orbitals than the crystal's, which isn't checked directly. In our tests that moved a metal's surface energy by about 0.1 J/m², and made an oxide's far too high.", "The band edges are the crystal's own, and leave out the face's states in the gap.", "The moments are sizes, for each element's outermost atoms, however deep those lie. Each is within a sphere whose radius is about 0.4 of its atom's shortest bond, so a change in that bond at the face changes the value by that alone.", "The cut breaks 13.2 Ce–S (2.91 to 2.98 Å) and 4.4 Y–S (2.73 Å) bonds per nm², for the two new faces together.", "The slab's atoms weren't shaken in DFT, so any distortion that orders the orbitals at the face may have been missed. In our tests with a U on six faces whose ions have a choice of orbitals, shaking lowered two surface energies, by 12 and 23%.", "The slab is bare and stoichiometric. A learned potential (PET-OMat) chose its cut and starting positions, from which r²SCAN relaxed it, with its middle held. A reconstruction may have been missed.", "The remaining notes are on the crystal's structure and ground state.", "r²SCAN leaves the 4f electron of trivalent Ce at the Fermi level, which can make an insulator a metal. A partly filled 4f shell has several states in r²SCAN, and a calculation can end in one that is up to 0.1 eV per atom above the lowest.", "Beside the open 4f shell of trivalent Ce, Eu or Yb, the gap in r²SCAN usually opens at the 4f levels, and was 4 to 8 times too narrow in our tests on five oxides.", "r²SCAN can choose the wrong magnetic order, or give one to a crystal that really has none."], "caution": "Some of these results are doubtful; see the notes after them.", "values": {"surface_energy_J_per_m2": 1.08, "ionisation_energy_eV": 3.89, "electron_affinity_eV": 3.33, "gap_at_face_eV": 0.44, "empty_surface_states_below_conduction_bottom_eV": 0.12, "tensile_surface_stress_averaged_over_directions_N_per_m": 1.4, "outer_atoms_move_out_from_slab_middle_A": {"Ce": -0.39}, "moment_within_spheres_of_topmost_atoms_μB": {"Ce": 0.97}, "their_moment_within_spheres_in_the_crystal_μB": {"Ce": 0.99}}, "structure": {"cell": {"a": 11.098, "b": 4.008, "c": 11.361, "beta": 108.73}, "sites": [["Ce", "2e", 0.0487, 0.25, 0.1936], ["Y", "2e", 0.1611, 0.25, 0.5865], ["Y", "2e", 0.4408, 0.25, 0.3328], ["Y", "2e", 0.6797, 0.25, 0.0017], ["S", "2e", 0.1177, 0.25, 0.9627], ["S", "2e", 0.395, 0.25, 0.5589], ["S", "2e", 0.4775, 0.25, 0.1114], ["S", "2e", 0.7347, 0.25, 0.7721], ["S", "2e", 0.8046, 0.25, 0.2511], ["S", "2e", 0.9178, 0.25, 0.5935]], "relaxed_in": "r²SCAN", "starting_structure": "a calculated one from the Materials Project", "slab": {"atoms": 80, "thickness_A": 21.0, "surface_cell": {"a": 8.02, "b": 11.36, "gamma": 90.0}}}, "ground_state": {"method": "r²SCAN", "program": "dft", "energy_above_hull_meV_per_atom": 0, "magnetic_order": "antiferromagnetic", "kind_of_order_is_decided_in_this_method": false}, "notes_on_the_results": {"notes": ["A calculation of the band edges in HSE06 failed.", "The surface stress isn't converged with thickness: a thinner slab gives 1.0 N/m.", "Another cut of this face, which the learned potential puts about as low or lower, wasn't calculated to the end or failed a check.", "The remaining notes are on the crystal's structure and ground state.", "The magnetic order is undecided, since the lowest states are too close to rank with confidence.", "The gap depends on the order: in r²SCAN and on the same k-points, another state, with a net moment of 1.0 μB per formula unit, has a gap that is 0.09 eV narrower."]}, "run_times": {"this_property": ["The learned potential PET-OMat, first guess at the structure, which DFT may not use (40 atoms): 7 s on 4 vCPUs (AMD EPYC).", "The learned potential PET-OMat, screening and relaxations of candidate slabs, 4 runs: from 2.4 min (at most 96 atoms, 1 face) to 8.3 min (at most 200 atoms, 6 faces) on 16 vCPUs, summing to 16 min.", "r²SCAN relaxation in a fixed cell, 5 runs (spin-polarised, cell with vacuum): from 52 s (40 atoms, 6 k-points, 4 steps) to 5.9 min (80 atoms, 6 k-points, 6 steps) on 16 vCPUs (AMD EPYC), summing to 17 min.", "r²SCAN relaxation in a fixed cell, 2 runs (200 atoms, spin-polarised, cell with vacuum): 11 min (3 k-points, 7 steps) and 28 min (10 k-points, 4 steps) on 32 vCPUs.", "r²SCAN single point, 14 runs (spin-polarised): from 40 s (40 atoms, 4 k-points, cell with vacuum) to 8.4 min (80 atoms, 12 k-points, cell with vacuum) on 16 vCPUs (AMD EPYC), summing to 49 min.", "r²SCAN single point, 2 runs (spin-polarised, cell with vacuum): 10 min (80 atoms, 35 k-points) and 28 min (200 atoms, 14 k-points) on 32 vCPUs.", "r²SCAN single point with band energies (200 atoms, 14 k-points, bands at 11 k-points, spin-polarised, cell with vacuum): 41 min on 32 vCPUs (Intel Xeon).", "r²SCAN single point with band energies, 4 runs (spin-polarised): from 33 s (40 atoms, 12 k-points, bands at 1 k-point) to 6.2 min (80 atoms, 12 k-points, bands at 17 k-points, cell with vacuum) on 16 vCPUs (AMD EPYC), summing to 13 min.", "HSE06 single point with band energies (40 atoms, 9 k-points, bands at 1 k-point, spin-polarised): 41 min on 32 vCPUs (AMD EPYC).", "HSE06 single point, with its SCF unconverged, 2 runs (120 atoms, 3 k-points, spin-polarised, cell with vacuum): 63 to 84 min each on 32 vCPUs.", "HSE06 single point, with its SCF unconverged, 4 runs (40 atoms, 4 k-points, spin-polarised, cell with vacuum): 6.8 to 17 min each on 16 vCPUs (AMD EPYC), summing to 43 min.", "Together these used 200 vCPU-hours.", "These runs were for 4 cuts of its faces together."]}}